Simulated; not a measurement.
{"formula": "Y5BS4", "space_group": "I4/m", "property": "band gap", "method": {"name": "HSE06, without phonons or spin–orbit coupling", "program": "dft", "known_error": "In our tests HSE06 closed several narrow gaps, of up to 0.3 eV, and an optical one of 0.75 eV. A zero can also be false where the real crystal has a lower symmetry."}, "notes": ["The calculation keeps the crystal's symmetry, so it could miss a gap that needs orbitals or charges to order, or atoms to pair."], "values": {"band_gap_eV": 0.0}, "structure": {"cell": {"a": 8.731, "c": 5.502}, "sites": [["Y", "2a", 0, 0, 0], ["Y", "8h", 0.2199, 0.4066, 0], ["B", "2b", 0, 0, 0.5], ["S", "8h", 0.0955, 0.6972, 0]], "relaxed_in": "r²SCAN", "starting_structure": "a calculated one from the Alexandria database"}, "ground_state": {"method": "r²SCAN", "program": "dft", "energy_above_hull_meV_per_atom": 5, "band_gap_eV": 0.0, "magnetic_order": "none"}, "run_times": {"this_property": ["HSE06 single point with band energies (10 atoms, 81 k-points, bands at 6 k-points): 2.2 min on 16 vCPUs (AMD EPYC)."]}}